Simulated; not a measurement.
{"formula": "BaMnBiF", "space_group": "P4/nmm", "property": "lattice thermal conductivity", "of": {"temperature_K": 300}, "method": {"name": "the phonons' Boltzmann equation with three-phonon, four-phonon and isotope scattering but none by spins, and wave-like tunnelling between branches, on forces from r²SCAN+rVV10", "program": "The DFT code, phono3py 4.13 and FourPhonon 1.3, with our own scripts for the force constants", "known_error": "In our test of r²SCAN near 300 K on 44 crystals that are bonded in three dimensions, it lay typically 13% above single crystals' measured values and 50% above polycrystals', and one in ten was off by a factor of 2. None of those was a metal or a magnet, or held hydrogen."}, "notes": ["The crystal is taken as perfectly ordered, and any mixing of its elements on one kind of site, as in a solid solution, would usually lower the conductivity, and greatly if their masses differ widely.", "The conductivity is a mean over directions, for the perfect lattice as it is at 0 K, whether or not that survives to this temperature.", "The force constants were fitted to the forces in 48 randomly displaced supercells, with Born charges found by perturbation theory with PBEsol+U, on the crystal as relaxed in that, with a U of 3.9 eV on Mn.", "The forces are those of the antiferromagnetic state that was calculated, at 0 K. Heat that the spins carry is left out, and so is their scattering of phonons. That scattering would lower the lattice's part, above all where the spins are disordered. In our test at 300 K, MnF₂, MnO and MnTe, and NiO and Fe₂O₃ with a U, came out at 0.7 to 1.4 times their measured conductivities, but Cr₂O₃ at 3.4 times.", "The strongest bonds set the cubic forces' share, which says little of a loosely held atom.", "The carriers' medians are weighted by the heat that each mode carries, and that of the free path needn't be the product of the other two. These medians follow whichever modes still carry the heat, so more scattering can raise them.", "Branches are counted from the lowest at each wavevector.", "The phonons' mesh has 1,183 wavevectors, and a listed mode's share of the heat is that of all its equivalent wavevectors together. The modes nearest Γ also stand for the longer waves that the mesh misses, so their shares, and those of the lowest frequencies, depend on the mesh.", "Tunnelling between branches is in the conductivity, and is left out of the shares of the heat and of the medians.", "The grains' walls are taken to scatter every phonon. The values by axis within one grain have the bulk crystal's tunnelling.", "The heat capacity and the diffusivity too are the vibrations' alone.", "Wavevectors q are in the reciprocal axes of the conventional cell.", "The vibrations are calculated without spin–orbit coupling, which can shift them with such heavy atoms.", "The remaining notes are on the crystal's structure and ground state.", "Without spin–orbit coupling, the gap in r²SCAN+rVV10 of a compound of Pb, Bi or Po can be far wider than the real one, as it is in PbTe and Bi₂Te₃.", "With spin–orbit coupling a gap in r²SCAN+rVV10 is usually too narrow, so it needn't be nearer the real one than the gap without.", "r²SCAN+rVV10 can choose the wrong magnetic order, or give one to a crystal that really has none."], "caution": "Some of these results are doubtful; see the notes after them.", "structure": {"origin_choice": 2, "cell": {"a": 4.526, "c": 9.79}, "sites": [["Ba", "2c", 0.25, 0.25, 0.358], ["Mn", "2a", 0.75, 0.25, 0], ["Bi", "2c", 0.25, 0.25, 0.8259], ["F", "2b", 0.75, 0.25, 0.5]], "relaxed_in": "r²SCAN+rVV10", "starting_structure": "a calculated one from the Open Quantum Materials Database"}, "values": {"conductivity_W_per_m_K": 4.1, "conductivity_by_axis_W_per_m_K": {"a": 4.5, "b": 4.5, "c": 3.3}, "isotopically_pure_conductivity_W_per_m_K": 4.1, "conductivity_in_100_nm_grains_W_per_m_K": 2.6, "conductivity_by_axis_within_one_100_nm_grain_W_per_m_K": {"a": 2.9, "b": 2.9, "c": 2.1}, "frequency_below_which_heat_is_carried_in_100_nm_grains_cm-1": {"50%": 47, "90%": 100}, "percent_of_heat_by_the_lowest_three_branches_in_100_nm_grains": 58, "lattice_thermal_diffusivity_mm2_per_s": 2.6, "isochoric_heat_capacity_MJ_per_m3_K": 1.58, "heat_carriers": {"median_free_path_nm": 34, "median_speed_km_per_s": 1.6, "median_lifetime_ps": 20, "percent_of_heat_capacity_that_carries_half_the_heat": 1.9}, "frequency_below_which_heat_is_carried_cm-1": {"50%": 38, "90%": 79}, "percent_of_heat_by_frequency_cm-1": {"0 to 20": 17, "20 to 40": 37, "40 to 60": 24, "60 to 80": 12, "80 to 100": 3, "100 to 120": 1, "120 to 140": 0, "140 to 160": 1, "over 160": 5}, "percent_of_heat_by_branch": {"1": 25, "2": 21, "3": 24, "4": 5, "5": 8, "6": 4, "7 to 24": 13}, "modes_that_carry_the_most_heat": [{"branch": 3, "at": "q = (1/13, 0, 0)", "equivalent_wavevectors": 4, "frequency_cm-1": 20, "speed_km_per_s": 3.5, "lifetime_ps": 150, "percent_of_heat": 6.2}, {"branch": 1, "at": "q = (1/13, 0, 1/7)", "equivalent_wavevectors": 8, "frequency_cm-1": 11, "speed_km_per_s": 1.6, "lifetime_ps": 220, "percent_of_heat": 3.2}, {"branch": 2, "at": "q = (1/13, 1/13, 0)", "equivalent_wavevectors": 4, "frequency_cm-1": 17, "speed_km_per_s": 2.1, "lifetime_ps": 240, "percent_of_heat": 2.9}, {"branch": 3, "at": "q = (1/13, 0, 1/7)", "equivalent_wavevectors": 8, "frequency_cm-1": 26, "speed_km_per_s": 3.4, "lifetime_ps": 37, "percent_of_heat": 2.3}, {"branch": 3, "at": "q = (0, 0, 1/7)", "equivalent_wavevectors": 2, "frequency_cm-1": 13, "speed_km_per_s": 2.7, "lifetime_ps": 230, "percent_of_heat": 2.2}, {"branch": 1, "at": "q = (1/13, 0, 0)", "equivalent_wavevectors": 4, "frequency_cm-1": 10, "speed_km_per_s": 1.8, "lifetime_ps": 150, "percent_of_heat": 1.6}, {"branch": 1, "at": "q = (1/13, 0, 2/7)", "equivalent_wavevectors": 8, "frequency_cm-1": 17, "speed_km_per_s": 1.8, "lifetime_ps": 120, "percent_of_heat": 1.5}, {"branch": 2, "at": "q = (1/13, 1/13, 1/7)", "equivalent_wavevectors": 8, "frequency_cm-1": 20, "speed_km_per_s": 2.1, "lifetime_ps": 71, "percent_of_heat": 1.5}], "heat_capacity_weighted_anharmonic_linewidth_percent_of_frequency": 1.5, "cubic_forces_at_classical_thermal_displacements_percent_of_harmonic": 22, "four_phonon_percent_of_heat_carrying_phonons_scattering": 8, "tunnelling_percent_of_conductivity": 2}, "ground_state": {"method": "r²SCAN+rVV10", "program": "dft", "energy_above_hull_meV_per_atom": 0, "magnetic_order": "antiferromagnetic"}, "notes_on_the_results": {"notes": ["The conductivity would be 11% higher without four-phonon scattering, and 3% lower in the relaxation-time approximation.", "Our own correction for the longest sound waves, which phono3py's mesh samples poorly, gives 10% of the conductivity.", "By the fitted force constants, the lowest optical mode at Γ is 56 cm⁻¹, moving the atoms mostly perpendicular to c, with 77% of its kinetic energy on Bi and 13% on Mn; and the lowest mode of the waves that double the cell, at Z, is 34 cm⁻¹, moving the atoms mostly perpendicular to c, with 73% of its kinetic energy on Bi and 21% on Mn. Under 40 cm⁻¹ the fit can be off by tens of cm⁻¹, and can hide a weak instability.", "A separate calculation of its harmonic spectrum, by frozen waves, found no imaginary mode at its own wavevectors."]}, "run_times": {"this_property": ["Drawing of randomly displaced supercells: 1 s on 4 vCPUs (AMD EPYC).", "r²SCAN+rVV10 single point, 52 runs (spin-polarised): from 21 s (48 atoms, 6 k-points) to 3.2 min (80 atoms, 18 k-points) on 16 vCPUs, summing to 41 min.", "PBEsol+U single point, 2 runs (16 atoms, spin-polarised): 15 s (32 k-points) and 22 s (98 k-points) on 4 vCPUs (AMD EPYC).", "PBEsol+U relaxation (16 atoms, 32 k-points, spin-polarised, 6 steps): 27 s on 4 vCPUs (AMD EPYC).", "PBEsol+U single point with band energies (16 atoms, 98 k-points, bands at 64 k-points, spin-polarised): 21 s on 16 vCPUs (AMD EPYC).", "PBEsol+U single point with band energies, 5 runs (16 atoms, 98 k-points, spin-polarised): from 20 s (bands at 6 k-points) to 24 s (bands at 9 k-points) on 4 vCPUs (AMD EPYC), summing to 1.9 min.", "PBEsol+U DFPT permittivity and Born charges with their ground state (16 atoms, 50 k-points, 6×6×6 k-mesh for the field's response in a reduced basis, spin-polarised): 4.3 min on 16 vCPUs (AMD EPYC).", "PBEsol+U DFPT permittivity and Born charges with their ground state (16 atoms, 256 k-points, 1,024-point k-mesh for the field's response in a reduced basis, spin-polarised): 6.7 min on 32 vCPUs (AMD EPYC).", "phono3py and FourPhonon, phonon Boltzmann transport with three-phonon scattering and randomly sampled four-phonon processes, after a fit of force constants to given forces (8 atoms, 1,183 three-phonon q-points): 2.6 min on 16 vCPUs (AMD EPYC).", "Together these used 17 vCPU-hours."]}}